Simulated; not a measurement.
{"fragment": "Ru(C2H5)Cl(CO)3", "formula": "RuC5H5O3Cl", "face": "Ru(0001)", "about": "Part of a network of reactions for the thermal atomic layer deposition of Ru on itself. The slab was cut from the crystal at rev-vdW-DF2's lattice (a = 2.711, c = 4.276 Å), and is 6.4 Å thick, with its lowest 50% of atoms held. In rev-vdW-DF2's tests of this slab with Cl, CO and an adatom, a finer k-mesh than the energies' moved an energy of adsorption by up to 0.01 eV (0.5%), a wider cell (where the site was the same) by 0.01 eV (0.6%), and more held layers by 0.07 eV (3.3%), where the percentages are of those energies' mean size.", "method": "Plane-wave PAW DFT. rev-vdW-DF2 made the structures and vibrations, from starts that learned potentials proposed, and r²SCAN+rVV10, optB88-vdW and RPBE are single points on those structures. optB88-vdW is close kin to rev-vdW-DF2, so their agreement shows little, and RPBE has no dispersion, so it binds large fragments too weakly. A star marks what is adsorbed. Each fragment is alone in its cell on a clean face, where a film that grows is crowded and rough. Energies are electronic, with no zero-point energy unless they say so. The slab is Ru100, with its lowest 50 atoms held, in a cell of 1.59 nm² by 25 Å, with a dipole correction. Its k-mesh is 2×2 shifted for structures and 3×3 shifted for energies, which are extrapolated from a Gaussian smearing of 0.2 eV. Each energy had a search for lower electronic states. rev-vdW-DF2's also tested for a magnet, and the other methods have spin only where it found one. Free molecules and solids were relaxed in rev-vdW-DF2 too, in cells and meshes of their own, and each method has one cutoff for them and the slab. Atoms count as bonded within 1.22 times the sum of their covalent radii plus 0.1 Å, and hollows of different stacking aren't told apart. Wavenumbers are with the slab held still, so by the reduced mass the stretch of a bond to one of its atoms is too low, by up to about half where that atom is much the lighter.", "search": "The learned potential PET-MAD relaxed 112 starts, which were made by docking it at random sites. It then tried 96 changes to the lowest. Another learned potential relaxed 144 more starts. DFT relaxed 4 of the proposed structures.", "known_errors": ["Against 9 binding energies of H, O and small molecules on Ru, Rh and Ir, derived from measurements, the mean absolute error was 0.33 eV (29% of the mean size) in rev-vdW-DF2, 0.49 (43%) in r²SCAN+rVV10, 0.33 (29%) in optB88-vdW and 0.29 (25%) in RPBE. In rev-vdW-DF2, all of them were too strong. RPBE's error is mostly that of NH₃ and two alkanes, which it binds too weakly or not at all. In rev-vdW-DF2, 7 differences between them of over 0.2 eV (0.61 on average) were 25% off, and 100% had the right sign. So rev-vdW-DF2 missed our pass mark (0.2 eV and 25%, with differences under 50% off and 85% right in sign). Trends between faces are barely tested. No measured case had a halogen, a precursor or a large ligand, or was on Mo or a compound.", "In all 26 whole reactions that were checked against tabulated enthalpies (of metal halides, carbonyls and RuO₄), all four methods put the way from the gaseous precursor to the film too far uphill, by a mean 1.6 to 1.9 eV a molecule (47% to 57% of the mean size). Their spread doesn't show this error, and how it's shared among the steps is unknown.", "A random 75 early fragments were searched again, about three times as hard and from another seed. In rev-vdW-DF2 that found a state over 0.1 eV lower (3% of a mean formation energy) in 6 of them, by at most 0.8 eV. The larger ones among them had had about 50 to 65 starts on PET-MAD, where later ones have 112."], "first_starts_that_became_something_else_on_PET-MAD": {"Ru(C2H5)(CO)3* + Cl*": 14, "Ru(C2H5)Cl(CO)2* + CO*": 9, "RuCl(CO)3* + C2H5*": 2, "Ru(C2H5)(OCCO)Cl(CO)*": 1, "others": 2}, "formation_energy_eV": {"reaction": "Ru(solid) + 5 CH4(g) + 3 H2O(g) + HCl(g) → Ru(C2H5)Cl(CO)3* + 11 H2(g)", "rev-vdW-DF2": 3.5, "r²SCAN+rVV10": 3.86, "optB88-vdW": 3.2, "RPBE": 6.07, "range": "2.87 eV, 69% of their mean size (0.66 eV without RPBE)", "signs": "agree"}, "in_rev-vdW-DF2": {"bonded": "Ru to 3 Ru; C to 1 Ru (×2); C to 3 Ru; Cl to 1 Ru", "bonds_to_the_slab_Å": {"Ru1–Ru(s)": [2.65, 2.65, 2.74], "C9–Ru(s)": [2.1], "C11–Ru(s)": [2.07, 2.08, 2.12], "C13–Ru(s)": [2.17], "Cl15–Ru(s)": [2.42]}, "own_bonds_Å": {"Ru1–C2": 2.17, "C2–C5": 1.51, "Ru1–C9": 1.95, "C9–O10": 1.19, "Ru1–O12": 2.31, "C11–O12": 1.24, "Ru1–C13": 1.97, "C13–O14": 1.18, "Ru1–Cl15": 2.53}, "bader_charge_e": -1.09, "bader_charges_e": {"Ru1": 0.76, "C2": -0.13, "C5": 0.03, "C9": 0.73, "O10": -1.1, "C11": 0.43, "O12": -1.07, "C13": 0.77, "O14": -1.09, "Cl15": -0.46}, "work_function_eV": {"clean": 5.29, "with_it": 5.45}, "d_band_centre_of_the_bonded_atoms_when_clean_eV": -1.46, "largest_move_of_a_slab_atom_Å": 0.12, "wavenumbers_cm-1": "40 49 54 77 85 94 133 141 165 175 179 184 201 215 239 264 276 283 302 352 385 412 417 437 450 455 490 677 899 928 1000 1128 1210 1354 1414 1426 1434 1448 1708 1800 2903 2965 2984 3013 3036", "poses_and_their_eV_above_it_on_the_structures_mesh": [["Ru to 3 Ru; C to 1 Ru (×2); C to 3 Ru; Cl to 1 Ru", 0.0], ["Ru to 3 Ru; C to 2 Ru; O to 1 Ru; C to 3 Ru; C to 1 Ru; Cl to 1 Ru", 0.05], ["Ru to 3 Ru; C to 1 Ru (×2); Cl to 3 Ru", 0.19]], "structure_Å": "Ru1 0.00 0.00 2.18; C2 -0.21 0.36 4.31; H3 0.44 1.23 4.51; H4 -1.26 0.66 4.49; C5 0.19 -0.85 5.12; H6 1.23 -1.15 4.95; H7 0.08 -0.62 6.19; H8 -0.45 -1.72 4.91; C9 -0.68 1.83 2.07; O10 -1.12 2.78 2.64; C11 1.15 -2.34 1.39; O12 0.92 -2.08 2.58; C13 -1.80 -0.79 2.28; O14 -2.68 -1.13 2.98; Cl15 2.34 0.94 2.39; Ru(s) -1.59 -0.82 0.11; Ru(s) 1.16 -0.83 -0.05; Ru(s) -0.22 1.54 0.04; Ru(s) -0.25 -3.22 0.06; Ru(s) 2.52 -3.19 0.09; Ru(s) 2.51 1.50 0.04"}, "notes_on_the_results": {"doubts": ["It has a ligand that touches its Ru only by another atom than the usual C, which is 2.72 Å away."]}, "run_times": ["a search for a fragment's poses with the learned potential PET-MAD (115 atoms): 1,087 s on 16 vCPUs (AMD EPYC).", "relaxations with a learned potential, and not DFT (115 atoms): 45 s on one shared H100.", "rev-vdW-DF2 relaxation of a slab, 5 runs (100 to 115 atoms): 82 to 1,634 s each on 16 vCPUs (AMD EPYC, Intel Xeon).", "rev-vdW-DF2 single point on a slab, with a search for lower electronic states, 2 runs (100 atoms): 47 to 779 s each on 16 vCPUs (AMD EPYC).", "r²SCAN+rVV10 single point on a slab, with a search for lower electronic states, 2 runs (100 to 115 atoms): 266 to 1,418 s each on 16 vCPUs (AMD EPYC, Intel Xeon).", "optB88-vdW single point on a slab, with a search for lower electronic states, 2 runs (100 to 115 atoms): 78 to 386 s each on 16 vCPUs (AMD EPYC, Intel Xeon).", "RPBE single point on a slab, with a search for lower electronic states, 2 runs (100 to 115 atoms): 54 to 112 s each on 16 vCPUs (AMD EPYC).", "a run of the DFT code that needed more memory, 2 runs (115 atoms): 1,038 to 2,796 s each on 16 vCPUs (AMD EPYC, Intel Xeon).", "rev-vdW-DF2 single point on a slab, with a search for lower electronic states, 2 runs (115 atoms): 628 to 1,417 s each on 32 vCPUs (Intel Xeon).", "rev-vdW-DF2 force constants of an adsorbate by finite differences in the DFT code, 3 runs (115 atoms): 1,404 to 2,228 s each on 16 vCPUs (AMD EPYC, Intel Xeon)."]}